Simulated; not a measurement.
{"formula": "Tl6TeO6", "space_group": "R-3", "property": "surface energy and band edges", "of": {"face": "(1 0 -1 1)", "termination": "Tl, with TlO at 0.96 Å beneath it as cut"}, "method": {"name": "r²SCAN on a slab, with HSE06 for the band edges that are marked so", "program": "dft", "known_error": "In our tests on ten faces, ionisation energies were on average 0.4 eV off in HSE06 and 0.8 in r²SCAN, and up to 1.1 and 1.7 too low (MgO), and seven faces' affinities 0.3 and 0.4 eV off on average, and up to 0.9 and 1.2; the surface energy is untested."}, "notes": ["The cut breaks 4.9 Tl–O (2.53 Å) bonds per nm², besides 4.9 Tl–O (2.95 Å) contacts, for the two new faces together.", "The slab is bare and stoichiometric. A learned potential (PET-OMat) chose its cut and starting positions, from which r²SCAN relaxed it, with its middle held. A reconstruction may have been missed.", "The remaining notes are on the crystal's structure and ground state.", "The gap in r²SCAN is typically 20 to 30% too narrow, by our tests."], "caution": "The crystal's structure or ground state is in some doubt; see the notes after the results.", "structure": {"cell": {"a": 9.647, "c": 9.426}, "sites": [["Tl", "18f", 0.0507, 0.2364, 0.6707], ["Te", "3a", 0, 0, 0], ["O", "18f", 0.1657, 0.1654, 0.8809]], "relaxed_in": "r²SCAN", "starting_structure": "a calculated one from the Materials Project", "slab": {"atoms": 39, "thickness_A": 18.8, "surface_cell": {"a": 6.39, "b": 6.4, "gamma": 97.9}}}, "values": {"surface_energy_J_per_m2": 0.2, "ionisation_energy_eV": 4.87, "electron_affinity_eV": 2.74, "ionisation_energy_hse06_eV": 5.12, "electron_affinity_hse06_eV": 2.6, "gap_at_face_eV": 2.13, "tensile_surface_stress_averaged_over_directions_N_per_m": 0.4, "outer_atoms_move_out_from_slab_middle_A": {"Tl": -0.1}}, "ground_state": {"method": "r²SCAN", "program": "dft", "energy_above_hull_meV_per_atom": 0, "magnetic_order": "none"}, "notes_on_the_results": {"notes": ["The values leave out spin–orbit coupling, which takes the crystal's gap from 2.13 to 2.04 eV, and can move both band edges.", "The remaining notes are on the crystal's structure and ground state.", "The crystal's relaxation moved far from the starting structure."]}, "run_times": {"this_property": ["The learned potential PET-OMat, first guess at the structure, which DFT may not use (13 atoms): 11 s on 4 vCPUs (Intel Xeon).", "The learned potential PET-OMat, screening and relaxations of candidate slabs, 3 runs (at most 128 atoms): from 60 s (1 face) to 9.4 min (14 faces) on 16 vCPUs (AMD EPYC), summing to 12 min.", "r²SCAN relaxation in a fixed cell, 6 runs (cell with vacuum): from 16 s (39 atoms, 6 k-points, 5 steps) to 1.8 min (65 atoms, 6 k-points, 17 steps) on 16 vCPUs, summing to 3.9 min.", "r²SCAN single point, 6 runs (cell with vacuum): from 15 s (39 atoms, 16 k-points) to 73 s (65 atoms, 12 k-points) on 16 vCPUs, summing to 3.2 min.", "r²SCAN single point, 6 runs: from 16 s (13 atoms, 4×4×4 k-mesh) to 64 s (39 atoms, 4 k-points, cell with vacuum) on 4 vCPUs (Intel Xeon), summing to 3.8 min.", "r²SCAN single point with band energies, 3 runs (cell with vacuum): from 24 s (39 atoms, 16 k-points, bands at 20 k-points) to 86 s (65 atoms, 12 k-points, bands at 20 k-points) on 16 vCPUs, summing to 2.8 min.", "r²SCAN single point with band energies (13 atoms, 54 k-points, bands at 1 k-point): 6 s on 4 vCPUs (Intel Xeon).", "HSE06 single point with band energies (13 atoms, 54 k-points, bands at 4 k-points): 39 s on 16 vCPUs (Intel Xeon).", "HSE06 single point, 3 runs (4 k-points, cell with vacuum): from 41 s (26 atoms) to 1.8 min (39 atoms) on 16 vCPUs (Intel Xeon), summing to 3.2 min.", "Together these used 7.1 vCPU-hours.", "These runs were for 3 cuts of its faces together."]}}